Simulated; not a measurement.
{"formula": "RbCdVCl6", "space_group": "C2", "property": "refractive index and optical absorption", "method": {"name": "r²SCAN+U+rVV10 by independent particles, moved to HSE06's gap, without excitons, local fields, phonons or spin–orbit coupling", "program": "dft", "known_error": "We have no test on magnets, and in our tests on 54 other crystals with direct gaps over 1.2 eV, it missed the refractive index measured below the gap by 3% on average."}, "notes": ["In a magnet one shift for all transitions is crude, and those within an ion's own shell, which colour many such crystals, are missing.", "The onsets share the error of HSE06's gap. In our tests on 44 magnetic insulators of 3d metals, HSE06 missed the measured gap, mostly an edge of absorption, by 0.7 eV on average, and was usually too wide.", "The remaining notes are on the crystal's structure and ground state.", "The crystal's structure is within 0.1 Å of space group P312.", "In our tests on five chlorides and bromides, the gap in r²SCAN with a U was up to 1.5 eV too narrow.", "r²SCAN+U+rVV10 can choose the wrong magnetic order, or give one to a crystal that really has none.", "With a U, an order of the d orbitals can distort a crystal far more than it really does."], "caution": "Some of these results are doubtful; see the notes after them.", "values": {"refractive_index_at_long_wavelengths": 1.71, "electronic_permittivity": 2.93, "refractive_index_at_589_nm": 1.75, "refractive_index_at_589_nm_by_polarisation": {"at 11° from c": 1.73, "at 12° from a": 1.75, "along b": 1.76}, "birefringence_at_long_wavelengths": 0.027, "birefringence_at_589_nm": 0.031, "abbe_number": 29, "onset_of_direct_absorption_at_1_per_μm_eV": 3.19, "onset_above_band_gap_eV": 0.13, "onset_of_direct_absorption_at_10_per_μm_eV": 5.44, "direct_absorption_at_589_nm_per_μm": 0, "efficiency_of_an_ideal_solar_cell_0.5_μm_thick_by_direct_absorption_percent": 0.7}, "structure": {"cell": {"a": 6.534, "b": 11.366, "c": 7.077, "beta": 90.28}, "sites": [["Rb", "2a", 0, 0, 0], ["Cd", "2b", 0, 0.3337, 0.5], ["V", "2b", 0, 0.6671, 0.5], ["Cl", "4c", 0.1228, 0.5124, 0.7032], ["Cl", "4c", 0.1647, 0.8072, 0.7004], ["Cl", "4c", 0.2015, 0.1771, 0.6971]], "relaxed_in": "r²SCAN+U+rVV10 (U = 1 eV on V)", "starting_structure": "a calculated one from the Alexandria database"}, "ground_state": {"method": "r²SCAN+U+rVV10", "program": "dft", "energy_above_hull_meV_per_atom": 34, "magnetic_order": "antiferromagnetic"}, "notes_on_the_results": {"notes": ["Every transition is moved up by 1.44 eV, which makes the least direct gap 3.06 eV, as in HSE06. That is also its band gap.", "The transition across r²SCAN+U+rVV10's least direct gap is forbidden or nearly so: its Kane energy 2|p|²/m is under 0.01 eV. No transition at that point up to 3.0 eV higher has a mean Kane energy of 1 eV.", "Some polarisation reaches 1 per μm at 3.17 eV, but from 3.26 to 3.80 eV none does, and only at 4.24 eV do they all. The first polarisation lies at 7° from a and the last along b, 90° apart. In between, the strongest absorption falls back to 0.00 per μm, at 3.42 eV.", "Up to 10 eV, the mean ε₂, smoothed by 0.1 eV, has peaks of 0.66 at 4.6 eV, 3.0 at 7.3 eV, 3.1 at 8.2 eV and 2.7 at 9.8 eV.", "Sunlight (AM1.5G) offers 1.5 mA/cm² above the band gap of 3.06 eV, of which a film 500 nm thick on a mirror, with no reflection at its front, absorbs 0.3. With only the radiative loss of a perfect absorber with that gap, a film's efficiency would be 0.7%.", "A weaker band lies below the main absorption, and the onset at 1 per μm may be either's.", "The remaining notes are on the crystal's structure and ground state.", "The crystal's relaxation began in space group P312 with 9 atoms in the primitive cell, and didn't keep that symmetry."]}, "run_times": {"this_property": ["HSE06 single point with band energies (18 atoms, 18 k-points, bands at 5 k-points, spin-polarised): 3.7 min on 16 vCPUs (Intel Xeon).", "r²SCAN+U+rVV10 single point with independent-particle optics (18 atoms, 80 k-points, 20-point k-mesh for the optics, 187 bands, k·p interpolation between the k-points, spin-polarised): 2.4 min on 16 vCPUs (Intel Xeon).", "r²SCAN+U+rVV10 single point with independent-particle optics (18 atoms, 80 k-points, 1 k-point for the optics, 44 empty bands, spin-polarised): 89 s on 16 vCPUs (Intel Xeon).", "Together these used 2.0 vCPU-hours."]}}